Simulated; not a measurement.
{"formula": "Ba2Co2ClF7", "space_group": "P2_1/m", "property": "magnetic ordering temperature, exchange couplings and magnons", "method": {"name": "r²SCAN+U (U = 2.3 eV on Co) fit to collinear orders' energies, with a classical Monte Carlo", "program": "The DFT code and UppASD 6.0.2", "known_error": "On oxides and fluorides with a U it was mostly too low, and came within a quarter of the measured ordering temperature for 7 of 9 in our first test but only 1 of 11 in a second, where it gave 0.1 to 2 times the measured one, and it was far too high for a ferromagnetic iodide."}, "notes": ["These values belong to the calculated collinear order, which may well not be the real one, and another order would have others.", "The couplings are from the energies of collinear orders, with the relaxed crystal held. 13 runs were made, in cells of up to 48 atoms. The k-meshes have 12 to 24 points.", "The model leaves out anisotropy, which can hold a collinear order against a small gain.", "The Curie–Weiss temperature is much rougher than an ordering temperature, and can have the wrong sign where couplings compete.", "A coupling's neighbours are the number of such pairs that an atom of its first site has, on average.", "With the same couplings, quantum spins S would have mean-field and Curie–Weiss temperatures (S + 1)/S times as large as these classical ones.", "With a U the couplings and magnons may still be too strong. Classical spins order too low, which can hide that in the temperature.", "An element's sites are numbered as they come in the structure.", "The remaining notes are on the crystal's structure and ground state.", "In our tests on five chlorides and bromides, the gap in r²SCAN with a U was up to 1.5 eV too narrow. We have tested no fluoride, whose gap may be several eV too narrow.", "r²SCAN+U can choose the wrong magnetic order, or give one to a crystal that really has none."], "caution": "Some of these results are doubtful; see the notes after them.", "values": {"mean_field_temperature_K": 101, "curie_weiss_temperature_K": -104, "model_keeps_the_order": false, "magnon_bandwidth_meV": null, "mean_spins_with_what_they_induce_μB": {"Co1": 3.0, "Co2": 3.0}, "chief_couplings": [{"pair": "Co1–Co2", "distance_Å": 3.92, "neighbours": 2, "spins": "opposed", "J_meV": -6.78}, {"pair": "Co1–Co2", "distance_Å": 3.96, "neighbours": 1, "spins": "opposed", "J_meV": -5.58}, {"pair": "Co1–Co2", "distance_Å": 4.98, "neighbours": 1, "spins": "opposed", "J_meV": -7.21}, {"pair": "Co1–Co1", "distance_Å": 5.55, "neighbours": 2, "spins": "parallel", "J_meV": -0.08}, {"pair": "Co1–Co1", "distance_Å": 5.82, "neighbours": 2, "spins": "parallel", "J_meV": -0.24}, {"pair": "Co2–Co2", "distance_Å": 5.6, "neighbours": 2, "spins": "parallel", "J_meV": -0.07}, {"pair": "Co2–Co2", "distance_Å": 5.71, "neighbours": 2, "spins": "parallel", "J_meV": -0.08}]}, "structure": {"cell": {"a": 7.666, "b": 5.815, "c": 8.943, "beta": 106.96}, "sites": [["Ba", "2e", 0.1662, 0.25, 0.4109], ["Ba", "2e", 0.204, 0.25, 0.9275], ["Co", "2e", 0.6725, 0.25, 0.2664], ["Co", "2e", 0.6859, 0.25, 0.8266], ["Cl", "2e", 0.6212, 0.25, 0.5318], ["F", "2e", 0.7537, 0.25, 0.0672], ["F", "4f", 0.126, 0.5055, 0.159], ["F", "4f", 0.1396, 0.4997, 0.6545], ["F", "4f", 0.4927, 0.0023, 0.1669]], "relaxed_in": "r²SCAN+U (U = 2.3 eV on Co)", "starting_structure": "a measured one from the Crystallography Open Database"}, "ground_state": {"method": "r²SCAN+U", "program": "dft", "energy_above_hull_meV_per_atom": 0, "magnetic_order": "ferrimagnetic"}, "notes_on_the_results": {"notes": ["They are fitted to E = −Σ J e·e over pairs of unit vectors, so a positive J favours parallel spins. There are 7 couplings, out to 5.8 Å, which take in those of longer bonds. The fit misses the energies by 0.02 meV per spin, where those energies span 26 meV per spin.", "All of one atom's couplings add up to: Co1 +25.7, Co2 +26.1 meV. In such a sum each counts as positive where it favours this order. In the model, parallel spins lie 26 meV per spin above this order, with the structure held.", "Cooled in UppASD, the model ends in another collinear order, 0.08 meV per spin below this order. That gain is 0.6% of the cooled state's energy. In that state the Co2–Co2 pairs at 5.71 Å that are parallel in this order have a mean cosine of −1.00.", "In a classical Monte Carlo (UppASD) the cooled state orders at 48 K, against 101 K in mean field. That state isn't the collinear order that was calculated, but is nearly level with it and has no net moment either, so its temperatures are taken for the crystal's. In one direction its order has next to no stiffness, since its layers or chains are hardly coupled or since couplings cancel, and a lone layer or chain of such spins never quite orders. So the Monte Carlo's figure is only an estimate: the temperature at which the order spreads across the finite sample that was simulated, or across one of its layers. Whether and where the real crystal orders would depend on its anisotropy and on quantum fluctuations, which are left out.", "The remaining notes are on the crystal's structure and ground state.", "Its opposed Co moments are equal, as in an antiferromagnet, and it counts as ferrimagnetic only because no symmetry relates their sites."]}, "run_times": {"this_property": ["r²SCAN+U single point, 5 runs (24 atoms, 24 k-points, spin-polarised): 46 to 75 s each on 4 vCPUs (AMD EPYC), summing to 4.7 min.", "r²SCAN+U single point, 8 runs (48 atoms, spin-polarised): from 19 s (12 k-points) to 32 s (16 k-points) on 16 vCPUs (AMD EPYC), summing to 3.4 min.", "UppASD, classical Heisenberg Monte Carlo temperature scan with the model's ground state (4 spins and 16 couplings per cell, supercells of some thousands of spins): 34 s on 16 vCPUs (Intel Xeon).", "Together these used 82 vCPU-minutes."]}}